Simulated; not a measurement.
{"formula": "La2Pd4Si3P", "space_group": "P4mm", "property": "Bader charges", "method": {"name": "r²SCAN, with Bader's analysis of the density", "program": "our DFT code", "known_error": "In our tests on over 100 crystals, our DFT code's and VASP's mean charges of an element differed by 0.01 e in the median, and by about 0.3 e at most, in perchlorates, where our DFT code's match a calculation with all the electrons."}, "notes": ["Sites are numbered by element in the order of the structure's list, and are given only where an element's atoms differ by 0.05 e or more.", "A Bader charge is not an oxidation state: in a salt it's usually smaller, and in an alloy it also counts how the atoms share the space.", "Our own script averages the atoms' charges, and gives any maximum of the density on a bond between two like atoms of a non-metal or metalloid to those atoms.", "Electrons between the atoms, as in an electride, count as an atom's unless the density has a maximum there."], "structure": {"cell": {"a": 4.262, "c": 9.975}, "sites": [["La", "1a", 0, 0, 0], ["La", "1b", 0.5, 0.5, 0.4932], ["Pd", "2c", 0.5, 0, 0.2447], ["Pd", "2c", 0.5, 0, 0.748], ["Si", "1a", 0, 0, 0.3759], ["Si", "1a", 0, 0, 0.6161], ["Si", "1b", 0.5, 0.5, 0.8718], ["P", "1b", 0.5, 0.5, 0.1057]], "relaxed_in": "r²SCAN", "starting_structure": "a calculated one, made by putting other elements into a structure from the Materials Project or the Crystallography Open Database and relaxing it with the learned potential PET-OMat"}, "values": {"mean_charges_e": {"La": 1.6, "Pd": -0.63, "Si": 0.1, "P": -1.0}, "charges_of_unlike_sites_e": {"Pd1": -0.49, "Pd2": -0.76, "Si1": -0.06, "Si2": -0.08, "Si3": 0.44}, "mean_basin_volumes_Å3": {"La": 20.4, "Pd": 18.6, "Si": 15.5, "P": 19.4}}, "ground_state": {"method": "r²SCAN", "program": "our DFT code", "energy_above_hull_meV_per_atom": 39, "magnetic_order": "none"}, "run_times": {"this_property": ["Our DFT code, r²SCAN single point with Bader charges (10 atoms, 486 k-points): 39 s on 4 vCPUs (AMD EPYC)."]}}